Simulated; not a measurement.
{"formula": "ZrPdP", "space_group": "P-62m", "property": "electric field gradients and quadrupole couplings", "method": {"name": "r²SCAN", "program": "dft", "known_error": "In our tests on 74 crystals, 83 quadrupole couplings of various elements lay typically 10% from the measured ones, and within 25% four times in five, though small ones can be far off."}, "notes": ["The gradients are for atoms at rest. Vzz is the tensor's principal value of largest size. A coupling is the size of eQVzz/h, for the isotope's tabulated quadrupole moment Q (Stone, IAEA, INDC(NDS)-0833, 2021). A site's number counts its element's sites in the structure's order."], "caution": "Some of these results are doubtful; see the notes after them.", "values": {"sites": {"Zr": {"Vzz_1e21_V_per_m2": -4.31, "asymmetry": 0.05, "Vzz_axis": "at right angles to c (towards a neighbouring P)", "isotope": "91Zr", "quadrupole_coupling_size_MHz": 18.4, "highest_NQR_line_MHz": 5.5}, "Pd": {"Vzz_1e21_V_per_m2": null}, "P1": {"Vzz_1e21_V_per_m2": 5.34, "asymmetry": 0.0}, "P2": {"Vzz_1e21_V_per_m2": -2.55, "asymmetry": 0.0}}}, "structure": {"cell": {"a": 6.533, "c": 3.905}, "sites": [["Zr", "3f", 0.4015, 0, 0], ["Pd", "3g", 0.7348, 0, 0.5], ["P", "1a", 0, 0, 0], ["P", "2d", "1/3", "2/3", 0.5]], "relaxed_in": "r²SCAN", "starting_structure": "a calculated one from the Alexandria database"}, "ground_state": {"method": "r²SCAN", "program": "dft", "energy_above_hull_meV_per_atom": 50, "magnetic_order": "none"}, "notes_on_the_results": {"notes": ["In 10²¹ V/m², Vzz comes out as −2.74 (asymmetry 0.42) at Pd. That isn't given as a value, since it's what is left of large parts that cancel, on which our codes have disagreed.", "Among the atoms of Zr, Vzz lies along 3 different directions.", "At P1 and P2, a coarser mesh of k-points may change the gradient by up to a quarter, or by 0.04 × 10²¹ V/m² where it is small.", "The remaining notes are on the crystal's structure and ground state.", "Another structure of this formula, one built by analogy with a form of ZrPdSb, in space group Pnma, lies 23 meV per atom below the crystal."]}, "run_times": {"this_property": ["r²SCAN single point with electric field gradients (9 atoms, 3,549 k-points): 26 s on 16 vCPUs (Intel Xeon).", "r²SCAN single point with electric field gradients (9 atoms, 1,600 k-points): 43 s on 4 vCPUs (Intel Xeon).", "Together these used 9.8 vCPU-minutes."]}}